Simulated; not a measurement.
{"material": "amorphous Zn₇₆In₁₆Sn₈ oxide", "family": "amorphous oxide semiconductors", "design": {"base": "Zn", "second": "Sn", "second_percent": 8, "third": "In", "third_percent": 16, "fourth": null, "fourth_percent": 0}, "nominal_atomic_percent": {"In": 7.41, "O": 53.7, "Sn": 3.7, "Zn": 35.19}, "method": "One cell of this glass, which learned potentials quenched from the melt and DFT then relaxed. One cell's values scatter about the glass's. Springs kept the hot anions from pairing. So fast a quench leaves more disorder than a real glass has, and the composition may really crystallise or unmix. VASP then calculated the cells in r²SCAN+rVV10 at one k-point, without spin. A cell counts as relaxed if no force is over 0.15 eV/Å. A learned potential proposes how the ions follow a strain or a field, and directions in which it slides are pinned. That can leave one cell's modulus a fifth too high. The moduli are Voigt's averages, an upper bound. Neighbours are counted within 1.32 times the cation's usual distance to its three nearest anions, and their means are over the cations. The mean bond length averages each kind of bond's median. The formation energy is from the elements' crystals and molecules, whose runs had their own cutoff and k-meshes, with no correction. The electrons' responses are plain r²SCAN's. ε∞ is from our DFT code, by perturbation theory on a 3×3×3 mesh, with the cells as VASP had relaxed them. The ions' part of κ is VASP's, with Born charges from a finite field at one k-point. The spectrum is VASP's, of independent electrons on a 3×3×3 mesh, with the empty bands raised by HSE06's shift. Tauc's line is fitted where α is 30,000 to 200,000 per cm, and no gap is given where it ends well below the cells' lowest transitions. The index is at 633 nm, from our DFT code's ε∞, with that spectrum's dispersion.", "check_against_measurements": {"summary": "Against measurements on dense films and bulk glasses of oxides and oxynitrides, this method's mean error, and its root-mean-square error in a change, were: density 1% low and 5% (45 cases); Young's modulus 18% low and 21% (29 cases); index 1% high and 3% (34 cases); dielectric constant κ 3% low and 37% (76 cases); Tauc gap 13% low and 23% (31 cases, and 1 with no value). Over amorphous materials of all sorts, they were 1% high and 2% for 50 bond lengths, and 1% high and 13% for 53 coordination numbers. No formation energy or thermal conductivity was compared. Those cases had ε∞ from VASP's finite field at one k-point, so the index and κ with our DFT code's ε∞ haven't been compared with measurements.", "properties": {"density": {"bar": "met", "least_change_taken_as_resolved": "12%"}, "Young's modulus": {"bar": "missed, with an error in a change of 21% (23% among films), against a bar of 11% and 64% for predicting no change", "least_change_taken_as_resolved": "26%"}, "refractive index": {"bar": "missed, with an error in a change of 4.1% among films, against a bar of 3.5% and 19% for predicting no change", "least_change_taken_as_resolved": "7%"}, "dielectric constant κ": {"bar": "missed, with an error in a change of 37% (45% among films), against a bar of 15% and 90% for predicting no change", "least_change_taken_as_resolved": "57%"}, "mean bond length": {"bar": "missed, with an error in a change of 2.7% among films, against a bar of 2% and 22% for predicting no change", "least_change_taken_as_resolved": "4%"}, "mean coordination number": {"bar": "missed, with an error in a change of 13% (15% among films), against a bar of 10% and 69% for predicting no change", "least_change_taken_as_resolved": "17%"}}}, "atoms_in_the_cell": {"In": 8, "O": 54, "Sn": 3, "Zn": 36}, "density_g_per_cm3": 5.921, "youngs_modulus_gpa": 99.592, "mean_coordination": 4.468, "mean_bond_length_angstrom": 2.031, "formation_energy_ev_per_atom": -1.614, "static_dielectric_constant": 12.992, "refractive_index": 2.16, "bulk_modulus_gpa": 109.078, "shear_modulus_gpa": 36.945, "electronic_dielectric_constant": 4.34, "hse06_gap_between_levels_at_gamma_ev": 2.325, "failures": [], "structure_from_the_learned_potential": {"cubic_cell_side_angstrom": 10.83, "positions_angstrom": {"In": [[4.959, 10.65, 0.015], [10.668, 9.224, 8.563], [9.848, 0.018, 0.562], [2.855, 3.468, 9.532], [9.845, 8.437, 2.95], [4.063, 1.407, 5.098], [8.663, 3.419, 7.536], [8.001, 5.176, 1.919]], "O": [[0.199, 9.93, 2.142], [0.681, 7.174, 1.744], [0.741, 9.972, 10.376], [8.665, 7.23, 1.698], [1.497, 8.342, 7.487], [6.805, 9.674, 7.2], [9.491, 8.307, 7.023], [1.069, 2.139, 9.793], [9.038, 4.404, 3.638], [1.318, 9.112, 4.801], [0.366, 0.113, 7.218], [6.845, 3.5, 0.925], [10.047, 1.976, 1.33], [7.081, 7.062, 5.33], [3.721, 6.219, 1.764], [3.017, 0.549, 3.46], [4.624, 8.01, 7.427], [1.953, 4.92, 7.998], [7.009, 6.72, 8.37], [10.651, 2.919, 6.978], [3.01, 3.24, 4.996], [4.797, 5.112, 6.114], [8.151, 9.939, 1.314], [1.5, 5.937, 5.355], [10.012, 6.97, 4.419], [5.748, 2.629, 5.474], [3.823, 2.621, 7.892], [3.498, 1.64, 0.125], [9.29, 10.748, 9.298], [8.37, 1.434, 6.727], [7.788, 1.496, 3.418], [3.543, 10.309, 9.251], [4.224, 8.215, 4.514], [5.71, 8.687, 10.476], [1.394, 4.666, 10.656], [3.691, 10.799, 6.51], [6.117, 5.339, 3.138], [6.188, 0.953, 9.38], [2.549, 7.534, 10.176], [5.597, 0.533, 1.89], [6.486, 6.111, 0.536], [1.023, 4.228, 2.61], [4.603, 3.231, 2.575], [4.535, 4.564, 10.218], [9.305, 5.305, 6.814], [0.162, 1.58, 4.164], [6.82, 3.81, 8.446], [9.174, 2.734, 9.505], [5.821, 10.724, 4.64], [3.413, 9.437, 1.272], [9.484, 4.908, 0.488], [10.383, 7.143, 9.389], [6.029, 8.649, 2.567], [8.545, 9.591, 4.205]], "Sn": [[10.621, 3.38, 0.038], [7.094, 10.338, 2.998], [5.081, 4.813, 1.32]], "Zn": [[3.638, 1.614, 1.988], [10.585, 1.454, 8.528], [5.366, 3.527, 7.218], [0.394, 4.765, 6.845], [5.814, 7.172, 3.803], [1.405, 6.305, 9.254], [5.803, 6.593, 6.752], [1.912, 10.043, 6.475], [4.402, 0.844, 8.204], [0.173, 5.529, 3.667], [8.516, 5.785, 5.024], [4.133, 7.7, 0.507], [10.117, 6.739, 0.413], [2.561, 7.484, 4.897], [7.085, 8.099, 0.925], [1.58, 8.736, 0.884], [7.682, 0.215, 8.258], [3.149, 8.473, 8.585], [5.055, 9.394, 6.039], [1.132, 10.712, 3.619], [6.412, 2.274, 2.306], [10.291, 1.268, 5.925], [7.996, 8.793, 5.884], [1.508, 2.97, 3.924], [5.038, 4.158, 4.369], [6.252, 5.399, 9.541], [7.126, 2.578, 10.038], [7.13, 1.281, 5.306], [1.913, 5.616, 1.495], [8.915, 6.757, 8.111], [6.163, 8.507, 8.631], [9.5, 2.495, 3.158], [2.121, 0.463, 10.222], [0.199, 7.796, 5.923], [2.911, 4.746, 6.3], [4.115, 9.533, 3.048]]}}, "structure_relaxed_by_dft": {"cubic_cell_side_angstrom": 10.801, "positions_angstrom": {"In": [[4.954, 10.634, 0.006], [10.634, 9.206, 8.537], [9.817, 0.019, 0.55], [2.844, 3.449, 9.511], [9.862, 8.408, 2.976], [4.065, 1.399, 5.067], [8.654, 3.417, 7.525], [7.989, 5.176, 1.917]], "O": [[0.191, 9.913, 2.121], [0.693, 7.155, 1.786], [0.739, 9.93, 10.34], [8.656, 7.223, 1.718], [1.484, 8.296, 7.45], [6.765, 9.676, 7.162], [9.443, 8.3, 7.018], [1.067, 2.132, 9.782], [9.023, 4.39, 3.637], [1.284, 9.064, 4.76], [0.378, 0.103, 7.197], [6.834, 3.497, 0.933], [10.025, 1.963, 1.338], [7.048, 7.057, 5.311], [3.724, 6.212, 1.785], [3.001, 0.544, 3.447], [4.601, 7.984, 7.406], [1.945, 4.9, 7.982], [6.98, 6.719, 8.354], [10.639, 2.918, 6.953], [3.007, 3.214, 4.987], [4.788, 5.091, 6.098], [8.102, 9.93, 1.276], [1.492, 5.865, 5.319], [9.98, 6.935, 4.429], [5.749, 2.612, 5.464], [3.803, 2.618, 7.86], [3.492, 1.656, 0.111], [9.261, 10.717, 9.27], [8.361, 1.434, 6.715], [7.766, 1.48, 3.413], [3.537, 10.281, 9.219], [4.19, 8.178, 4.498], [5.699, 8.678, 10.445], [1.397, 4.662, 10.63], [3.677, 10.765, 6.475], [6.123, 5.319, 3.137], [6.17, 0.966, 9.352], [2.552, 7.503, 10.163], [5.583, 0.551, 1.872], [6.465, 6.109, 0.537], [1.005, 4.185, 2.561], [4.577, 3.23, 2.577], [4.512, 4.557, 10.196], [9.275, 5.297, 6.8], [0.162, 1.569, 4.155], [6.812, 3.81, 8.428], [9.16, 2.737, 9.492], [5.787, 10.691, 4.611], [3.404, 9.432, 1.257], [9.463, 4.912, 0.486], [10.354, 7.138, 9.371], [6.001, 8.628, 2.55], [8.522, 9.565, 4.182]], "Sn": [[10.603, 3.377, 0.066], [7.07, 10.311, 2.974], [5.073, 4.8, 1.324]], "Zn": [[3.629, 1.606, 1.976], [10.573, 1.458, 8.501], [5.365, 3.508, 7.209], [0.399, 4.764, 6.783], [5.78, 7.15, 3.784], [1.4, 6.281, 9.237], [5.78, 6.575, 6.732], [1.914, 10.0, 6.435], [4.393, 0.84, 8.161], [0.159, 5.483, 3.655], [8.471, 5.772, 5.016], [4.142, 7.682, 0.511], [10.111, 6.741, 0.424], [2.522, 7.441, 4.868], [7.082, 8.085, 0.913], [1.582, 8.716, 0.891], [7.658, 0.223, 8.24], [3.134, 8.446, 8.564], [5.031, 9.355, 6.007], [1.127, 10.691, 3.597], [6.39, 2.281, 2.322], [10.264, 1.26, 5.909], [7.964, 8.783, 5.864], [1.517, 2.958, 3.898], [5.041, 4.149, 4.365], [6.222, 5.397, 9.515], [7.122, 2.581, 10.02], [7.119, 1.25, 5.305], [1.925, 5.602, 1.498], [8.879, 6.741, 8.105], [6.136, 8.503, 8.6], [9.471, 2.478, 3.159], [2.115, 0.452, 10.202], [0.176, 7.759, 5.926], [2.914, 4.693, 6.306], [4.09, 9.508, 3.042]]}}, "run_times": ["r²SCAN response to a field in our DFT code, 4 runs (95 to 104 atoms): 28 to 32 s each on one H100."]}